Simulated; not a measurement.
{"material": "amorphous Ta₀.₈Zr₀.₂O₂.₄ on Si", "family": "amorphous insulators on silicon, germanium and other cubic channels", "design": {"channel": "Si", "host": "Ta", "guest": "Zr", "share": 0.2, "nitrogen": 0}, "what": "one periodic stack of amorphous Ta₀.₈Zr₀.₂O₂.₄ and Si(001), with two interfaces", "formula": "Ta24Zr6O88Si88", "method": "A stack is periodic, with two abrupt interfaces on Si(001), and has no native oxide, interlayer, hydrogen or fixed charge. The insulator has just enough extra anions to take the electrons of the faces' cut bonds. The insulator was melted and quenched between the faces by the learned potential PET-MAD, with every mass set to 25 u, under restraints that keep the channel whole, its back bonds free of anions, the anions apart and the film unpolarised. Then r²SCAN relaxed it for up to about eight steps at one k-point, with the channel's inner planes held, and lined up the two sides by the potentials at their atoms. The insulator's edges are medians over 6 cells of the glass alone, which PET-MAD quenched and r²SCAN relaxed. They are from PBE0 with 1/ε∞ of exact exchange, in one snapshot of PET-MAD's zero-point and 300 K vibrations. The channel's edges are HSE06's at r²SCAN's lattice, with the valence edge raised as spin–orbit coupling raises r²SCAN's. The code is our DFT code, but for the channel's lattice and spin–orbit shift and the glass's ε∞, which are VASP's.", "check_against_measurements": {"summary": "This method failed its check, against internal photoemission from one group on 12 channels and photoemission from seven groups on silicon. Between channels, a change in the insulator's conduction edge over the channel's valence edge was 0.68 eV off (root mean square), where 0.5 was allowed and predicting no change gives 0.70. A change of insulator was 0.69 eV off for electrons, against 0.64, and 0.87 for holes, against 0.92. Without silica, both were about twice as far off as predicting no change. Against internal photoemission, the conduction edges of insulators other than silica lay 0.5 eV too low on silicon, on average, and 0.5 eV too high on germanium. Barriers for holes were 0.7 eV too high on average, and Al₂O₃'s and HfO₂'s on silicon 0.9 to 2.3 eV too high. Nine of the alloy channels weren't compared, SiGe among them. The channel's gap, which the barrier for electrons subtracts, is unchecked, as are the density, the permittivity and the bonds.", "properties": {}}, "caveats": ["The potential feels no long-range field, and it sets where the ions near the interface end up, and so the interface's dipole. Melting eight pairs again in r²SCAN moved their mean barriers by up to 0.7 eV, and the standard errors leave that out.", "A stack has a gap if r²SCAN gives it over 0.3 eV at its one k-point. The others are averaged in, and the mean is unsound if they are the majority.", "By our own rule, a cell is partly crystallised if its cations' strongest Bragg peak is over half a perfect crystal's. Glassy ones have 0.15 to 0.4 of it, and some lie between.", "The hybrid's gaps of these glasses can miss those of real films by about 2 eV either way. Silica's is 9.9 eV against a measured 8.9 (Afanas'ev and Stesmans, 2000)."], "against_photoemission": "This very pair wasn't compared. In the check's Ta₂O₅ on Si, the barrier for holes is 0.53 eV above one group's measured value. This design may miss by another amount.", "this_stack": {"electron_barrier_ev": 0.725, "hole_barrier_ev": 3.721, "r2scan_gap_at_one_k_point_ev": 1.03}, "mean_of_all_stacks": {"electron_barrier_ev": 0.73, "hole_barrier_ev": 3.716, "percent_with_a_gap": 100.0}, "partly_crystallised": false, "strongest_bragg_peak_of_the_cations": 0.279, "mean_atom_of_the_channel_faces": {"bonds_to_insulator_anions": 2.0, "bonds_to_insulator_cations": 0.0, "bonds_along_the_face": 0.0, "share_with_under_four_bonds": 0.0}, "largest_force_left_ev_angstrom": 0.056, "quench_ps": 13.8, "structure_from_learned_potential": {"lattice_angstrom": [[10.88, 0.0, 0.0], [0.0, 10.88, 0.0], [0.0, 0.0, 30.524]], "sites_fractional": [["Si", 0.002, 0.0075, 0.433], ["Si", 0.2061, 0.2066, 0.4468], ["Si", 0.0318, 0.5339, 0.4433], ["Si", 0.2367, 0.7364, 0.4433], ["Si", 0.5223, 0.0453, 0.4511], ["Si", 0.7352, 0.2443, 0.4435], ["Si", 0.5027, 0.5215, 0.4565], ["Si", 0.8009, 0.8092, 0.4528], ["Si", 0.129, 0.3757, 0.4034], ["Si", 0.3715, 0.1283, 0.4028], ["Si", 0.1323, 0.8747, 0.3965], ["Si", 0.382, 0.6265, 0.4027], ["Si", 0.618, 0.3894, 0.4054], ["Si", 0.8708, 0.1372, 0.3961], ["Si", 0.6298, 0.8857, 0.4094], ["Si", 0.8783, 0.6424, 0.405], ["Si", 0.0043, 0.2582, 0.3555], ["Si", 0.257, 0.0026, 0.3552], ["Si", 0.0009, 0.7513, 0.3552], ["Si", 0.2564, 0.4995, 0.3579], ["Si", 0.4996, 0.257, 0.3586], ["Si", 0.746, 0.0008, 0.3569], ["Si", 0.5068, 0.7565, 0.36], ["Si", 0.7516, 0.5075, 0.3601], ["Si", 0.125, 0.125, 0.3119], ["Si", 0.375, 0.375, 0.3119], ["Si", 0.125, 0.625, 0.3119], ["Si", 0.375, 0.875, 0.3119], ["Si", 0.625, 0.125, 0.3119], ["Si", 0.875, 0.375, 0.3119], ["Si", 0.625, 0.625, 0.3119], ["Si", 0.875, 0.875, 0.3119], ["Si", 0.0, 0.0, 0.2673], ["Si", 0.25, 0.25, 0.2673], ["Si", 0.0, 0.5, 0.2673], ["Si", 0.25, 0.75, 0.2673], ["Si", 0.5, 0.0, 0.2673], ["Si", 0.75, 0.25, 0.2673], ["Si", 0.5, 0.5, 0.2673], ["Si", 0.75, 0.75, 0.2673], ["Si", 0.125, 0.375, 0.2228], ["Si", 0.375, 0.125, 0.2228], ["Si", 0.125, 0.875, 0.2228], ["Si", 0.375, 0.625, 0.2228], ["Si", 0.625, 0.375, 0.2228], ["Si", 0.875, 0.125, 0.2228], ["Si", 0.625, 0.875, 0.2228], ["Si", 0.875, 0.625, 0.2228], ["Si", 0.0, 0.25, 0.1782], ["Si", 0.25, 0.0, 0.1782], ["Si", 0.0, 0.75, 0.1782], ["Si", 0.25, 0.5, 0.1782], ["Si", 0.5, 0.25, 0.1782], ["Si", 0.75, 0.0, 0.1782], ["Si", 0.5, 0.75, 0.1782], ["Si", 0.75, 0.5, 0.1782], ["Si", 0.125, 0.125, 0.1337], ["Si", 0.375, 0.375, 0.1337], ["Si", 0.125, 0.625, 0.1337], ["Si", 0.375, 0.875, 0.1337], ["Si", 0.625, 0.125, 0.1337], ["Si", 0.875, 0.375, 0.1337], ["Si", 0.625, 0.625, 0.1337], ["Si", 0.875, 0.875, 0.1337], ["Si", 0.9934, 0.0044, 0.0891], ["Si", 0.2515, 0.2493, 0.0886], ["Si", 0.0032, 0.4927, 0.0921], ["Si", 0.2551, 0.751, 0.0888], ["Si", 0.498, 0.998, 0.0887], ["Si", 0.7501, 0.2499, 0.0864], ["Si", 0.4997, 0.4999, 0.0864], ["Si", 0.75, 0.7519, 0.0913], ["Si", 0.1221, 0.3727, 0.0452], ["Si", 0.3703, 0.1192, 0.0434], ["Si", 0.1228, 0.878, 0.0488], ["Si", 0.3798, 0.6326, 0.0406], ["Si", 0.6245, 0.3735, 0.0401], ["Si", 0.8749, 0.1251, 0.0395], ["Si", 0.6286, 0.8744, 0.0457], ["Si", 0.8733, 0.616, 0.0527], ["Si", 0.0178, 0.2381, 0.9956], ["Si", 0.2148, 0.0189, 0.001], ["Si", 0.0167, 0.723, 0.013], ["Si", 0.2225, 0.525, 0.0046], ["Si", 0.5145, 0.2209, 0.999], ["Si", 0.7262, 0.013, 0.9975], ["Si", 0.5395, 0.732, 0.9974], ["Si", 0.7453, 0.521, 0.0012], ["O", 0.2255, 0.3046, 0.6699], ["O", 0.486, 0.1062, 0.6946], ["O", 0.4602, 0.0523, 0.5008], ["Zr", 0.2303, 0.2701, 0.7373], ["Ta", 0.082, 0.6568, 0.7079], ["Zr", 0.4033, 0.4738, 0.562], ["O", 0.0238, 0.3486, 0.559], ["O", 0.6854, 0.0007, 0.6232], ["Ta", 0.4835, 0.4308, 0.7663], ["O", 0.8367, 0.8845, 0.6758], ["O", 0.585, 0.4873, 0.7243], ["O", 0.1154, 0.8411, 0.7404], ["Ta", 0.6633, 0.6691, 0.5381], ["Ta", 0.4476, 0.175, 0.8921], ["O", 0.9132, 0.6393, 0.7217], ["O", 0.2225, 0.4465, 0.6026], ["O", 0.7945, 0.3252, 0.5809], ["Zr", 0.0066, 0.9399, 0.6852], ["O", 0.0349, 0.8998, 0.8986], ["O", 0.2633, 0.0937, 0.7605], ["O", 0.1211, 0.1304, 0.9873], ["O", 0.3114, 0.7773, 0.8004], ["O", 0.956, 0.4555, 0.8212], ["O", 0.1169, 0.6275, 0.9906], ["Ta", 0.3552, 0.1421, 0.5393], ["O", 0.3338, 0.4425, 0.726], ["O", 0.6365, 0.077, 0.7647], ["Ta", 0.2085, 0.9451, 0.8931], ["Ta", 0.8911, 0.2089, 0.7435], ["Ta", 0.1235, 0.4902, 0.8151], ["O", 0.2351, 0.5865, 0.8507], ["O", 0.0963, 0.1051, 0.458], ["O", 0.9302, 0.7803, 0.9738], ["O", 0.2417, 0.9464, 0.9558], ["O", 0.7623, 0.7792, 0.5024], ["O", 0.1189, 0.4188, 0.8834], ["Ta", 0.3512, 0.8011, 0.546], ["Zr", 0.2113, 0.002, 0.6119], ["Ta", 0.4018, 0.6935, 0.8463], ["O", 0.7931, 0.2999, 0.4891], ["O", 0.9815, 0.6236, 0.8982], ["O", 0.6128, 0.2215, 0.876], ["Ta", 0.1153, 0.3125, 0.6092], ["O", 0.9564, 0.0517, 0.7374], ["Ta", 0.7782, 0.424, 0.8087], ["O", 0.0456, 0.2794, 0.741], ["O", 0.969, 0.2974, 0.6425], ["O", 0.7753, 0.4726, 0.6647], ["O", 0.2641, 0.2249, 0.4958], ["O", 0.818, 0.2157, 0.8035], ["O", 0.7819, 0.4086, 0.8713], ["O", 0.6377, 0.1384, 0.4584], ["O", 0.9758, 0.2986, 0.9498], ["O", 0.3106, 0.6403, 0.5549], ["O", 0.7057, 0.9936, 0.8552], ["O", 0.5353, 0.7968, 0.9494], ["O", 0.5388, 0.7915, 0.8573], ["Ta", 0.7906, 0.3168, 0.6421], ["O", 0.4253, 0.5031, 0.6342], ["O", 0.6021, 0.613, 0.48], ["O", 0.742, 0.9516, 0.9492], ["O", 0.8014, 0.5522, 0.5412], ["O", 0.8253, 0.394, 0.7467], ["O", 0.6373, 0.6206, 0.9909], ["O", 0.2652, 0.9725, 0.547], ["Ta", 0.552, 0.0975, 0.6385], ["O", 0.3027, 0.8105, 0.8842], ["O", 0.9794, 0.4695, 0.4869], ["Ta", 0.8733, 0.4013, 0.5302], ["O", 0.7181, 0.7433, 0.5966], ["O", 0.373, 0.3352, 0.8746], ["O", 0.401, 0.9177, 0.7442], ["O", 0.2158, 0.3602, 0.7966], ["O", 0.4285, 0.2838, 0.5595], ["Zr", 0.354, 0.8294, 0.6766], ["O", 0.4497, 0.5614, 0.8047], ["O", 0.5092, 0.0161, 0.9097], ["O", 0.1265, 0.5953, 0.7674], ["O", 0.5191, 0.7938, 0.5443], ["O", 0.7359, 0.5779, 0.786], ["Ta", 0.2322, 0.9148, 0.7766], ["O", 0.6206, 0.2523, 0.6348], ["O", 0.282, 0.6615, 0.6906], ["O", 0.4543, 0.241, 0.9504], ["O", 0.3016, 0.7997, 0.4856], ["O", 0.0652, 0.7739, 0.6635], ["O", 0.5249, 0.8731, 0.6607], ["O", 0.4251, 0.2589, 0.757], ["O", 0.6264, 0.1239, 0.9924], ["Ta", 0.6217, 0.8851, 0.9042], ["O", 0.1339, 0.6356, 0.4594], ["O", 0.7663, 0.7752, 0.8916], ["O", 0.9104, 0.9139, 0.4603], ["O", 0.2048, 0.1793, 0.5853], ["O", 0.4158, 0.0736, 0.6021], ["Ta", 0.9232, 0.7746, 0.9131], ["O", 0.6123, 0.3512, 0.8007], ["O", 0.1027, 0.5168, 0.6747], ["Ta", 0.6952, 0.8293, 0.6476], ["Ta", 0.288, 0.4653, 0.8979], ["O", 0.7965, 0.2025, 0.692], ["O", 0.3081, 0.8312, 0.6111], ["Ta", 0.4638, 0.0831, 0.7569], ["O", 0.827, 0.4971, 0.9583], ["O", 0.2853, 0.1005, 0.8877], ["O", 0.4179, 0.4629, 0.4944], ["O", 0.0394, 0.0227, 0.6291], ["O", 0.269, 0.4596, 0.9592], ["O", 0.4777, 0.1035, 0.823], ["O", 0.4156, 0.5865, 0.8973], ["Ta", 0.6643, 0.1323, 0.8261], ["Ta", 0.7551, 0.564, 0.72], ["O", 0.2404, 0.9724, 0.6767], ["Zr", 0.9298, 0.4371, 0.9077], ["Ta", 0.2868, 0.4863, 0.6662], ["O", 0.1638, 0.9593, 0.8294], ["O", 0.6816, 0.7002, 0.6923], ["O", 0.5662, 0.5459, 0.5647]]}, "structure_after_r2scan": {"lattice_angstrom": [[10.88, 0.0, 0.0], [0.0, 10.88, 0.0], [0.0, 0.0, 30.524]], "sites_fractional": [["Si", 0.9986, 0.0053, 0.4316], ["Si", 0.2038, 0.2036, 0.445], ["Si", 0.0325, 0.5329, 0.442], ["Si", 0.2362, 0.7348, 0.4409], ["Si", 0.521, 0.0429, 0.4481], ["Si", 0.7348, 0.239, 0.4412], ["Si", 0.4994, 0.5148, 0.4531], ["Si", 0.7993, 0.8065, 0.4503], ["Si", 0.1278, 0.3742, 0.4029], ["Si", 0.3696, 0.1274, 0.4015], ["Si", 0.1304, 0.8738, 0.3961], ["Si", 0.3806, 0.6246, 0.4012], ["Si", 0.6188, 0.3864, 0.4045], ["Si", 0.8695, 0.1346, 0.3944], ["Si", 0.6283, 0.8834, 0.4085], ["Si", 0.8777, 0.6405, 0.4045], ["Si", 0.0035, 0.257, 0.3549], ["Si", 0.2553, 0.0009, 0.3547], ["Si", 0.0002, 0.7499, 0.3547], ["Si", 0.2545, 0.4979, 0.357], ["Si", 0.4993, 0.2557, 0.3578], ["Si", 0.7445, 0.9988, 0.3559], ["Si", 0.5062, 0.7551, 0.359], ["Si", 0.7516, 0.5064, 0.3593], ["Si", 0.125, 0.125, 0.3119], ["Si", 0.375, 0.375, 0.3119], ["Si", 0.125, 0.625, 0.3119], ["Si", 0.375, 0.875, 0.3119], ["Si", 0.625, 0.125, 0.3119], ["Si", 0.875, 0.375, 0.3119], ["Si", 0.625, 0.625, 0.3119], ["Si", 0.875, 0.875, 0.3119], ["Si", 0.0, 0.0, 0.2673], ["Si", 0.25, 0.25, 0.2673], ["Si", 0.0, 0.5, 0.2673], ["Si", 0.25, 0.75, 0.2673], ["Si", 0.5, 0.0, 0.2673], ["Si", 0.75, 0.25, 0.2673], ["Si", 0.5, 0.5, 0.2673], ["Si", 0.75, 0.75, 0.2673], ["Si", 0.125, 0.375, 0.2228], ["Si", 0.375, 0.125, 0.2228], ["Si", 0.125, 0.875, 0.2228], ["Si", 0.375, 0.625, 0.2228], ["Si", 0.625, 0.375, 0.2228], ["Si", 0.875, 0.125, 0.2228], ["Si", 0.625, 0.875, 0.2228], ["Si", 0.875, 0.625, 0.2228], ["Si", 0.0, 0.25, 0.1782], ["Si", 0.25, 0.0, 0.1782], ["Si", 0.0, 0.75, 0.1782], ["Si", 0.25, 0.5, 0.1782], ["Si", 0.5, 0.25, 0.1782], ["Si", 0.75, 0.0, 0.1782], ["Si", 0.5, 0.75, 0.1782], ["Si", 0.75, 0.5, 0.1782], ["Si", 0.125, 0.125, 0.1337], ["Si", 0.375, 0.375, 0.1337], ["Si", 0.125, 0.625, 0.1337], ["Si", 0.375, 0.875, 0.1337], ["Si", 0.625, 0.125, 0.1337], ["Si", 0.875, 0.375, 0.1337], ["Si", 0.625, 0.625, 0.1337], ["Si", 0.875, 0.875, 0.1337], ["Si", 0.9946, 0.0023, 0.089], ["Si", 0.2527, 0.2473, 0.0885], ["Si", 0.0031, 0.4922, 0.0919], ["Si", 0.2554, 0.7494, 0.0887], ["Si", 0.4984, 0.997, 0.0888], ["Si", 0.7499, 0.2482, 0.0862], ["Si", 0.4996, 0.4987, 0.0863], ["Si", 0.7506, 0.7509, 0.0912], ["Si", 0.1221, 0.3695, 0.0453], ["Si", 0.3692, 0.1146, 0.0427], ["Si", 0.1217, 0.8739, 0.0481], ["Si", 0.3781, 0.6288, 0.0398], ["Si", 0.6214, 0.3698, 0.0398], ["Si", 0.8736, 0.1208, 0.0393], ["Si", 0.627, 0.8718, 0.0456], ["Si", 0.8711, 0.6135, 0.0521], ["Si", 0.0203, 0.2309, 0.9973], ["Si", 0.2148, 0.0126, 0.0003], ["Si", 0.0144, 0.7193, 0.0125], ["Si", 0.2195, 0.5211, 0.0041], ["Si", 0.5128, 0.2157, 0.9986], ["Si", 0.7227, 0.0104, 0.9976], ["Si", 0.538, 0.7279, 0.9981], ["Si", 0.7412, 0.5172, 0.0017], ["O", 0.2298, 0.2909, 0.6674], ["O", 0.4889, 0.0904, 0.6923], ["O", 0.4577, 0.0443, 0.4982], ["Zr", 0.2304, 0.2549, 0.7344], ["Ta", 0.0813, 0.638, 0.7058], ["Zr", 0.4017, 0.463, 0.5579], ["O", 0.0293, 0.3454, 0.5584], ["O", 0.6884, 0.9778, 0.6185], ["Ta", 0.4817, 0.4156, 0.7658], ["O", 0.838, 0.8608, 0.6731], ["O", 0.5808, 0.4681, 0.7223], ["O", 0.1157, 0.823, 0.7383], ["Ta", 0.6623, 0.6586, 0.5344], ["Ta", 0.4438, 0.1671, 0.8921], ["O", 0.9125, 0.6133, 0.7175], ["O", 0.2275, 0.4387, 0.6012], ["O", 0.8007, 0.3091, 0.5778], ["Zr", 0.0065, 0.9215, 0.6835], ["O", 0.0363, 0.8896, 0.8963], ["O", 0.2631, 0.0775, 0.7571], ["O", 0.1232, 0.1251, 0.9857], ["O", 0.3164, 0.7658, 0.7984], ["O", 0.959, 0.4384, 0.8079], ["O", 0.1137, 0.6232, 0.9897], ["Ta", 0.3531, 0.1321, 0.537], ["O", 0.3352, 0.4275, 0.7239], ["O", 0.6371, 0.065, 0.7629], ["Ta", 0.2093, 0.9345, 0.8921], ["Ta", 0.8889, 0.1865, 0.7407], ["Ta", 0.124, 0.4768, 0.8123], ["O", 0.2354, 0.5756, 0.8487], ["O", 0.0925, 0.104, 0.4562], ["O", 0.9307, 0.776, 0.9721], ["O", 0.2409, 0.9398, 0.9544], ["O", 0.7617, 0.7703, 0.4999], ["O", 0.112, 0.4111, 0.8788], ["Ta", 0.3523, 0.7923, 0.5435], ["Zr", 0.2068, 0.9889, 0.6093], ["Ta", 0.4034, 0.6819, 0.8455], ["O", 0.8009, 0.2912, 0.486], ["O", 0.9798, 0.613, 0.8969], ["O", 0.607, 0.2134, 0.8741], ["Ta", 0.1185, 0.3046, 0.6084], ["O", 0.9509, 0.0276, 0.7367], ["Ta", 0.7821, 0.4047, 0.8051], ["O", 0.0442, 0.2541, 0.736], ["O", 0.9712, 0.2824, 0.64], ["O", 0.7699, 0.4496, 0.6608], ["O", 0.2611, 0.2176, 0.4947], ["O", 0.8169, 0.2008, 0.8013], ["O", 0.7987, 0.3952, 0.8673], ["O", 0.6355, 0.1364, 0.4574], ["O", 0.9784, 0.2912, 0.951], ["O", 0.3111, 0.6319, 0.5515], ["O", 0.7018, 0.985, 0.8547], ["O", 0.5299, 0.792, 0.9494], ["O", 0.5395, 0.7791, 0.8573], ["Ta", 0.7916, 0.2939, 0.6383], ["O", 0.4324, 0.4866, 0.6317], ["O", 0.5984, 0.6068, 0.477], ["O", 0.7375, 0.9455, 0.9491], ["O", 0.7975, 0.5384, 0.5371], ["O", 0.8159, 0.369, 0.7417], ["O", 0.637, 0.6186, 0.9888], ["O", 0.2617, 0.9634, 0.5448], ["Ta", 0.5531, 0.0712, 0.6357], ["O", 0.3028, 0.7993, 0.8824], ["O", 0.9849, 0.4657, 0.486], ["Ta", 0.8783, 0.3921, 0.5275], ["O", 0.7205, 0.7251, 0.5936], ["O", 0.3664, 0.3255, 0.8729], ["O", 0.4006, 0.9033, 0.7406], ["O", 0.2155, 0.3476, 0.7928], ["O", 0.4268, 0.2731, 0.5574], ["Zr", 0.3541, 0.8182, 0.6744], ["O", 0.4522, 0.5495, 0.8032], ["O", 0.5068, 0.0078, 0.9078], ["O", 0.1334, 0.5852, 0.7649], ["O", 0.5203, 0.7845, 0.5423], ["O", 0.737, 0.5571, 0.7816], ["Ta", 0.2317, 0.8996, 0.7744], ["O", 0.6248, 0.2248, 0.6302], ["O", 0.2852, 0.6483, 0.6867], ["O", 0.4489, 0.2341, 0.9496], ["O", 0.3055, 0.796, 0.483], ["O", 0.0644, 0.7557, 0.6615], ["O", 0.5263, 0.8629, 0.6582], ["O", 0.4236, 0.2431, 0.7545], ["O", 0.6255, 0.1219, 0.9884], ["Ta", 0.621, 0.8765, 0.905], ["O", 0.134, 0.6349, 0.4582], ["O", 0.7665, 0.77, 0.8909], ["O", 0.9063, 0.9128, 0.4591], ["O", 0.2027, 0.168, 0.5843], ["O", 0.4174, 0.0588, 0.5986], ["Ta", 0.9242, 0.7656, 0.9117], ["O", 0.612, 0.334, 0.7987], ["O", 0.1077, 0.4995, 0.6726], ["Ta", 0.6968, 0.8096, 0.6445], ["Ta", 0.2831, 0.4565, 0.8965], ["O", 0.8026, 0.1757, 0.6874], ["O", 0.3092, 0.8211, 0.6089], ["Ta", 0.4649, 0.0682, 0.7545], ["O", 0.8194, 0.4883, 0.9578], ["O", 0.2834, 0.0908, 0.8849], ["O", 0.4145, 0.4531, 0.491], ["O", 0.0349, 0.0045, 0.6269], ["O", 0.2596, 0.4558, 0.9574], ["O", 0.4763, 0.0907, 0.8205], ["O", 0.4148, 0.5729, 0.8956], ["Ta", 0.6606, 0.1216, 0.8248], ["Ta", 0.752, 0.5408, 0.7159], ["O", 0.2351, 0.9576, 0.6741], ["Zr", 0.9303, 0.4284, 0.9107], ["Ta", 0.295, 0.4748, 0.664], ["O", 0.167, 0.9441, 0.8273], ["O", 0.6786, 0.6772, 0.6883], ["O", 0.5634, 0.5353, 0.5605]]}, "definitions": "The barrier for holes is the channel's valence edge less the insulator's, and that for electrons is the insulator's conduction edge less the channel's. By our own rule, the glass's valence edge passes over one filled level for every 20 anions, which in oxides usually puts it 0.2 to 0.7 eV under the highest, and with nitrogen can put it further. Its conduction edge passes over up to as many empty levels that are spread over fewer than ten atoms.", "run_times": ["r²SCAN and HSE06 on the channel's crystal in our DFT code (8 atoms): 26 s on 16 vCPUs (Intel Xeon).", "melt, quench and vibrations of the glass with PET-MAD, 6 runs (102 atoms): 1,715 to 2,335 s each on 4 vCPUs (AMD EPYC).", "r²SCAN relaxation of the glass in our DFT code, 6 runs (102 atoms): 155 to 706 s each on 16 vCPUs (AMD EPYC, Intel Xeon).", "levels of the glass in our DFT code, once with HSE06 and twice with dielectric-dependent PBE0, 6 runs (102 atoms): 249 to 494 s each on 16 vCPUs (AMD EPYC, Intel Xeon).", "melt and quench of the insulator on the channel with PET-MAD, 10 runs (206 atoms): 583 to 1,269 s each on 16 vCPUs (AMD EPYC, Intel Xeon).", "r²SCAN relaxation of the stack in our DFT code, 10 runs (206 atoms): 92 to 296 s each on 16 vCPUs (AMD EPYC, Intel Xeon)."]}